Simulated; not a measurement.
{"formula": "BiInSe3", "space_group": "R3m", "property": "point defect", "of": {"defect": "N on Se's site", "site": ["Se", "3a", 0, 0, 0.3886]}, "method": {"name": "r²SCAN+rVV10 supercell at one k-point, searched from several starting structures in PBEsol, corrected for its size, and set against HSE06's band edges", "program": "VASP 6.6.1, with our DFT code for the band edges and the permittivity, and pydefect 0.10.1 for the correction", "known_error": "Twenty-four acceptors' levels were 0.26 eV from measured ones on average, and mostly too deep; formation energies were 0.5 eV off for Schottky and Frenkel pairs, nearly all in halides, and a like calculation of neutral oxygen vacancies was 0.8 eV off."}, "notes": ["Charges from +1 to −1 were calculated, in a supercell of 50 atoms whose images lie 10.7 Å apart. There, at one mean-value k-point, away from Γ, VASP relaxed nine defect structures with PBEsol, and then, with r²SCAN+rVV10, the best at each charge that the defect held. A relaxation stops, often at its first step in the second functional, once it is predicted to gain under 4 meV more in the first or 8 meV in the second, and that gain is counted. One that runs out of steps may have up to 50 meV left. The size correction (after Kumagai and Oba) uses a static permittivity of 13 to 53 by axis. Of three sites it is on the one that is lowest at a charge of −1, by 0.33 and 0.65 eV in PBEsol. Its other charges were started only there, and on another site its levels may differ.", "N₂ is taken as no richer than at 1000 K and 1 bar, and all else is at 0 K.", "Only the nearest neighbours are listed, so longer bonds may be left out.", "The remaining notes are on the crystal's structure and ground state.", "The ground state's two gaps alone don't show whether spin–orbit coupling has inverted the bands.", "Without spin–orbit coupling, the gap in r²SCAN+rVV10 of a compound of Pb, Bi or Po can be far wider than the real one, as it is in PbTe and Bi₂Te₃.", "With spin–orbit coupling a gap in r²SCAN+rVV10 is usually too narrow, unless the bands are inverted, so it needn't be nearer the real one than the gap without."], "structure": {"cell": {"a": 4.046, "c": 28.743}, "sites": [["Bi", "3a", 0, 0, 0], ["In", "3a", 0, 0, 0.2021], ["Se", "3a", 0, 0, 0.3886], ["Se", "3a", 0, 0, 0.5968], ["Se", "3a", 0, 0, 0.8232]], "relaxed_in": "r²SCAN+rVV10", "starting_structure": "a calculated one from the Materials Project"}, "values": {"host_band_gap_eV": 1.22, "stable_charges": [0, -1], "transition_levels": [{"charges": "0/-1", "above_valence_band_eV": 0.01, "below_conduction_band_eV": 1.21, "kind": "shallow acceptor"}], "formation_energy_with_fermi_level_at_valence_band_top_eV": {"+1": 3.94, "0": 3.33, "-1": 3.33}, "formation_energy_with_fermi_level_in_mid_gap_eV": 2.72, "growth_for_these_energies": {"favours_the_defect": "most", "chemical_potentials_from_elements_at_0_K_eV": {"N": -1.03, "Se": -0.62}, "in_equilibrium_with": ["N₂ gas at 1000 K and 1 bar", "solid Bi₂Se₃ from the Materials Project", "solid BiIn₂Se₄ (structure by analogy)"]}}, "ground_state": {"method": "r²SCAN+rVV10", "program": "our DFT code", "energy_above_hull_meV_per_atom": 4, "magnetic_order": "none"}, "notes_on_the_results": {"notes": ["Aligned by the mean electrostatic potential, HSE06's valence-band top lies 0.16 eV below r²SCAN+rVV10's, and its conduction-band bottom 0.03 eV above r²SCAN+rVV10's, whose gap is 1.03 eV with the supercell's settings. These values leave out spin–orbit coupling, which narrows the ground state's gap by 0.51 eV. Unless it is said below, a deep level stays put while those edges move, so its depth changes by that edge's shift.", "The level (0/−1) is shallow: no deeper state of its hole was found by a search that began in PBEsol, and a hydrogen-like model with a calculated band mass of 0.61 free-electron masses binds it by under 0.01 eV. No positive state was found to be stable in the gap (though the crossing (+1/−1) lies only 0.30 eV inside the valence band).", "At a charge of −1, it has 3 Bi at 2.23 Å, where Se had 3 Bi at 2.82 Å, and lies 0.8 Å off the site.", "At a charge of +1 it or the atoms near it can rearrange, but the best such structure that was found misses being stable by 0.62 eV where it comes nearest: it has 1 Se at 1.92 Å and 2 Bi at 2.27 to 2.34 Å, where Se had 3 Bi at 2.82 Å (of which 1 Bi is now 4.00 Å away), and lies 1.1 Å off the site, and 2 Bi atoms have moved 0.8 to 0.9 Å towards the defect's site.", "These energies put the crystal 4 meV per atom above its competing phases of other formulas, which is within the functional's error, so it is taken as level with them, which narrows the chemical potentials' range or fixes them."]}, "run_times": {"this_property": ["Our DFT code, r²SCAN single point, 2 runs (5 atoms): 8 s (100 k-points) and 16 s (392 k-points) on 4 vCPUs (AMD EPYC).", "Our DFT code, r²SCAN single point with band energies, 3 runs (5 atoms): from 7 s (144 k-points, bands at 4 k-points) to 13 s (100 k-points, bands at 33 k-points) on 4 vCPUs (AMD EPYC), summing to 32 s.", "Our DFT code, HSE06 single point with band energies (5 atoms, 121 k-points, bands at 7 k-points): 2.3 min on 16 vCPUs (AMD EPYC).", "Our DFT code, r²SCAN DFPT Γ-point phonons, permittivity and Born charges with their ground state (5 atoms, 200 k-points, further k-points of its own for the field's response): 36 s on 16 vCPUs (AMD EPYC).", "pydefect, finite-size charge corrections, 9 runs: 2 s each on 4 vCPUs (AMD EPYC), summing to 18 s.", "Its runs, timed or not, include those on the perfect crystal, and any on an element, but not those behind its hull of competing phases."]}}